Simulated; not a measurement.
{"formula": "Ni4AuZn5", "space_group": "P4/mmm", "property": "relaxed structure and formation energy", "method": {"name": "r²SCAN", "program": "dft", "known_error": "On alloys and other crystals with few anions or none in our tests, it missed measured formation enthalpies by 0.05 eV per atom and volumes by 1.5% on average. Its competing phases and elements may have used any of our builds. Put on one zero, their energies agreed within 0.13 meV per atom in nine of ten, but about one magnetic run in fifty ended in another state."}, "notes": ["A learned potential took the relaxation's first steps, and DFT finished it. No distortion of lower symmetry was looked for, except any that an order of spins or orbitals brings, so the crystal may be unstable against one.", "The values with spin–orbit coupling rest on a further run, with no atom moved. All the others leave it out.", "The hull is built from a list of measured and predicted phases of these elements, in the same method. Most of those were relaxed by a learned potential and then loosely by DFT, which in a few left the potential's cell as it was.", "In our tests the cohesive energies of 22 transition metals missed by 0.4 eV per atom on average, and a compound carries its elements' errors in proportion.", "The states at the Fermi level are averaged over about 0.1 eV.", "A label such as Ni1 counts that element's sites, in the structure's order.", "The formation energy is relative to ferromagnetic fcc Ni, fcc Au and hcp Zn.", "Our list of phases has no other structure of this formula, so none was compared."], "values": {"formation_energy_eV_per_atom": -0.236, "energy_above_hull_meV_per_atom": 13, "cohesive_energy_eV_per_atom": 3.18, "band_gap_eV": 0.0, "states_at_fermi_level_per_eV_per_atom": 0.32, "unenhanced_sommerfeld_coefficient_mJ_per_K2_per_mol_of_atoms": 0.75, "density_g_per_cm3": 10.14, "volume_Å3_per_atom": 12.42, "magnetic_order": "none", "formation_energy_with_spin_orbit_eV_per_atom": -0.24, "band_gap_with_spin_orbit_eV": 0.0, "states_at_fermi_level_with_spin_orbit_per_eV_per_atom": 0.32, "dimensions_of_bonding": 3, "is_polar": false, "nearest_neighbours_Å": {"Ni–Zn": 2.48, "Au–Au": 2.73}, "neighbours": {"Ni1": "8 Zn at 2.49 Å and 4 Ni at 2.73 Å", "Ni2": "8 Zn at 2.48 Å and 4 Ni at 2.73 Å", "Au": "4 Au at 2.73 Å and 8 Zn at 2.84 Å [cuboctahedron]", "Zn1": "8 Ni at 2.48 Å and 4 Zn at 2.73 Å", "Zn2": "4 Ni at 2.49 Å, 4 Zn at 2.73 Å and 4 Au at 2.84 Å", "Zn3": "8 Ni (4 at 2.48 and 4 at 2.49 Å) and 4 Zn at 2.73 Å"}, "shortest_distances_of_other_pairs_Å": {"Ni–Au": 3.64}, "lowest_mixture_of_other_formulas": [{"formula": "NiZn", "space_group": "P4/mmm", "share_of_atoms": 0.8, "formation_energy_eV_per_atom": -0.254, "structure_is_from": "the Materials Project"}, {"formula": "AuZn", "space_group": "P2_13", "share_of_atoms": 0.2, "formation_energy_eV_per_atom": -0.232, "structure_is_by_analogy": true}], "energy_above_that_mixture_meV_per_atom": 13}, "structure": {"cell": {"a": 2.731, "c": 16.646}, "sites": [["Ni", "2g", 0, 0, 0.2188], ["Ni", "2g", 0, 0, 0.4064], ["Au", "1a", 0, 0, 0], ["Zn", "1d", 0.5, 0.5, 0.5], ["Zn", "2h", 0.5, 0.5, 0.1248], ["Zn", "2h", 0.5, 0.5, 0.3132]], "relaxed_in": "r²SCAN", "before_relaxation": {"source": "a calculated one from the Alexandria database", "space_group": "P4/mmm", "cell": {"a": 2.761, "c": 17.006}, "sites": [["Ni", "2g", 0, 0, 0.2175], ["Ni", "2g", 0, 0, 0.406], ["Au", "1a", 0, 0, 0], ["Zn", "1d", 0.5, 0.5, 0.5], ["Zn", "2h", 0.5, 0.5, 0.1234], ["Zn", "2h", 0.5, 0.5, 0.3124]]}}, "notes_on_the_results": {"notes": ["The AuZn in the mixture lies 10 meV per atom below a measured form, which is in space group Pm-3m (COD 1510322).", "The relaxed crystal is itself among the listed phases, one from Alexandria.", "No lower state came from starting with parallel spins. The first, coarse run had moments, which died in the relaxation."]}, "run_times": {"relaxation_and_ground_state": ["The learned potential PET-OMat, first guess at the structure, which DFT may not use (10 atoms): 8 s on 4 vCPUs (AMD EPYC).", "r²SCAN single point, 5 runs (10 atoms): from 10 s (324 k-points, light settings) to 19 s (324 k-points, spin-polarised, light settings) on 4 vCPUs (AMD EPYC), summing to 79 s.", "r²SCAN relaxation, 2 runs (10 atoms, 392 k-points, spin-polarised, 5 steps): 17 to 28 s each on 16 vCPUs.", "r²SCAN single point with band energies (10 atoms, 392 k-points, bands at 198 k-points): 13 s on 16 vCPUs (AMD EPYC).", "r²SCAN single point with density of states (10 atoms, 162 k-points, 1,296-point k-mesh for the density of states): 20 s on 4 vCPUs (AMD EPYC).", "r²SCAN+SOC single point with density of states (10 atoms, 162 k-points, 1,296-point k-mesh for the density of states): 27 s on 16 vCPUs (AMD EPYC).", "Together these used 30 vCPU-minutes."]}}